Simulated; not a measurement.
{"formula": "LiCrHfSe4", "space_group": "P2/m", "property": "refractive index and optical absorption", "method": {"name": "r²SCAN by independent particles, moved to HSE06's gap, without excitons, local fields, phonons or spin–orbit coupling", "program": "dft", "known_error": "We have no test on magnets, and in our tests on 54 other crystals with direct gaps over 1.2 eV, it missed the refractive index measured below the gap by 3% on average."}, "notes": ["In a magnet one shift for all transitions is crude, and those within an ion's own shell, which colour many such crystals, are missing.", "Spin–orbit coupling, which is left out, narrows the band gap by an estimated 0.13 eV, and may move the onsets by as much.", "HSE06 can open a false gap in a magnetic chalcogenide, pnictide or intermetallic compound of V, Cr, Fe, Co or Ni that is really a metal, or make a real gap far too wide: in one of our tests three times the measured one.", "The onsets share the error of HSE06's gap. In our tests on 44 magnetic insulators of 3d metals, HSE06 missed the measured gap, mostly an edge of absorption, by 0.7 eV on average, and was usually too wide.", "The remaining notes are on the crystal's structure and ground state.", "With spin–orbit coupling a gap in r²SCAN is usually too narrow, so it needn't be nearer the real one than the gap without.", "r²SCAN can choose the wrong magnetic order, or give one to a crystal that really has none."], "caution": "The crystal's structure or ground state is in some doubt; see the notes after the results.", "structure": {"cell": {"a": 6.419, "b": 3.734, "c": 6.477, "beta": 89.95}, "sites": [["Li", "1a", 0, 0, 0], ["Cr", "1c", 0, 0, 0.5], ["Hf", "1h", 0.5, 0.5, 0.5], ["Se", "2m", 0.3262, 0, 0.2649], ["Se", "2n", 0.1551, 0.5, 0.7277]], "relaxed_in": "r²SCAN", "starting_structure": "a calculated one, made by putting other elements into a structure from the Materials Project or the Crystallography Open Database and relaxing it with the learned potential PET-OMat"}, "values": {"refractive_index_at_long_wavelengths": 2.97, "electronic_permittivity": 8.83, "refractive_index_at_589_nm": 3.87, "refractive_index_at_589_nm_by_polarisation": {"at 11° from c": 3.06, "along b": 4.28, "at 11° from a": 4.28}, "birefringence_at_long_wavelengths": 0.524, "birefringence_at_589_nm": 1.215, "abbe_number": null, "onset_of_direct_absorption_at_1_per_μm_eV": 1.58, "onset_above_band_gap_eV": 0.17, "onset_of_direct_absorption_at_10_per_μm_eV": 2.02, "direct_absorption_at_589_nm_per_μm": 28, "efficiency_of_an_ideal_solar_cell_0.5_μm_thick_by_direct_absorption_percent": 27.1}, "ground_state": {"method": "r²SCAN", "program": "dft", "energy_above_hull_meV_per_atom": 5, "magnetic_order": "antiferromagnetic"}, "notes_on_the_results": {"notes": ["Every transition is moved up by 0.37 eV, which makes the least direct gap 1.49 eV, as in HSE06. The band gap in HSE06 is 1.41 eV, and without phonons nothing is absorbed between the two.", "The transition across r²SCAN's least direct gap is weak: its Kane energy 2|p|²/m is 0.10 eV, as a mean over polarisations. The first transition at that point whose mean Kane energy is 1 eV or more lies 0.66 eV higher.", "Some polarisation reaches 1 per μm at 1.57 eV, and at 2.00 eV all of them do, a spread of 0.43 eV. The first polarisation lies along b and the last along c, 90° apart.", "Up to 8 eV, the mean ε₂, smoothed by 0.1 eV, has peaks of 6.8 at 2.1 eV, 10 at 3.3 eV and 7.6 at 5.8 eV.", "Light of 589 nm lies above the direct gap, so the index there is the real part of a complex one, which we haven't tested and which can change fast with the wavelength. The mean index doesn't rise from 656 nm to 486, where it is 3.55 and 3.38, so it has no Abbe number.", "Sunlight (AM1.5G) offers 32.3 mA/cm² above the band gap of 1.41 eV, of which a film 500 nm thick on a mirror, with no reflection at its front, absorbs 26.5 by direct transitions. With only the radiative loss of a perfect absorber with that gap, a film's efficiency would be 27.1%.", "The remaining notes are on the crystal's structure and ground state.", "Without a U, the gap in r²SCAN of a compound with moments on an open d shell can be several times too narrow."]}, "run_times": {"this_property": ["HSE06 single point with band energies (14 atoms, 30 k-points, bands at 8 k-points, spin-polarised): 1.7 min on 16 vCPUs (Intel Xeon).", "PBEsol+U single point (14 atoms, 8 k-points, spin-polarised): 10 s on 4 vCPUs (Intel Xeon).", "HSE06 single point (14 atoms, 30 k-points, spin-polarised): 39 s on 16 vCPUs (AMD EPYC).", "r²SCAN single point with independent-particle optics (14 atoms, 112 k-points, 28-point k-mesh for the optics, 186 bands, k·p interpolation between the k-points, spin-polarised): 2.1 min on 16 vCPUs (Intel Xeon).", "r²SCAN single point with independent-particle optics (14 atoms, 112 k-points, 1 k-point for the optics, 41 empty bands, spin-polarised): 23 s on 16 vCPUs (AMD EPYC).", "Together these used 78 vCPU-minutes."]}}